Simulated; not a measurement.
{"formula": "Rb3Nd2SmO6", "space_group": "C2/m", "property": "electric field gradients and quadrupole couplings", "method": {"name": "r²SCAN", "program": "our DFT code", "known_error": "In our tests on 74 crystals, 83 quadrupole couplings of various elements lay typically 10% from the measured ones, and within 25% four times in five, though small ones can be far off."}, "notes": ["The gradients are for atoms at rest. Vzz is the tensor's principal value of largest size. A coupling is the size of eQVzz/h, for the isotope's tabulated quadrupole moment Q (Stone, IAEA, INDC(NDS)-0833, 2021). A site's number counts its element's sites in the structure's order.", "Any hyperfine field from the 4f moments of Nd and Sm is left out.", "The remaining notes are on the crystal's structure and ground state.", "Nd and Sm are calculated as trivalent, with their 4f electrons held in the core, so those moments and levels are left out. Their PAW files are pslibrary's, regenerated with an added f projector that was set by agreement with VASP.", "Sm's empty 4f level may really lie below the conduction band, and narrow the gap.", "The gap in r²SCAN is usually too narrow, unless a real 4f level lies inside it."], "values": {"sites": {"Rb1": {"Vzz_1e21_V_per_m2": -10.1, "asymmetry": 0.01, "Vzz_axis": "at 43° to its shortest bond (to O)", "isotope": "87Rb", "quadrupole_coupling_size_MHz": 32.5, "highest_NQR_line_MHz": 16.3}, "Rb2": {"Vzz_1e21_V_per_m2": -10.0, "asymmetry": 0.01, "Vzz_axis": "at 43° to its shortest bond (to O)", "isotope": "87Rb", "quadrupole_coupling_size_MHz": 32.4, "highest_NQR_line_MHz": 16.2}, "Nd": {"Vzz_1e21_V_per_m2": null}, "Sm": {"Vzz_1e21_V_per_m2": null}, "O1": {"Vzz_1e21_V_per_m2": 0.51, "asymmetry": 0.21, "isotope": "17O", "quadrupole_coupling_size_MHz": 0.316, "highest_NQR_line_MHz": 0.094}, "O2": {"Vzz_1e21_V_per_m2": 0.52, "asymmetry": 0.21, "isotope": "17O", "quadrupole_coupling_size_MHz": 0.324, "highest_NQR_line_MHz": 0.096}}}, "structure": {"cell": {"a": 6.278, "b": 10.874, "c": 6.88, "beta": 107.71}, "sites": [["Rb", "2a", 0, 0, 0], ["Rb", "4g", 0, 0.3339, 0], ["Nd", "4h", 0, 0.1667, 0.5], ["Sm", "2d", 0, 0.5, 0.5], ["O", "4i", 0.2314, 0, 0.6816], ["O", "8j", 0.2251, 0.3354, 0.6816]], "relaxed_in": "r²SCAN", "starting_structure": "a calculated one from the Alexandria database"}, "ground_state": {"method": "r²SCAN", "program": "our DFT code", "energy_above_hull_meV_per_atom": 1, "magnetic_order_without_4f_moments": "none"}, "notes_on_the_results": {"notes": ["In 10²¹ V/m², Vzz comes out as +17.3 (asymmetry 0.00) at Nd and +16.0 (asymmetry 0.00) at Sm. That isn't given as a value, since the 4f electrons are frozen as a round shell, which leaves out their own gradient."]}, "run_times": {"this_property": ["Our DFT code, r²SCAN single point with electric field gradients (12 atoms, 180 k-points): 27 s on 4 vCPUs (Intel Xeon)."]}}